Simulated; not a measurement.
{"formula": "LiInThCl6", "space_group": "P-31c", "property": "relaxed structure and formation energy", "method": {"name": "r²SCAN+rVV10", "program": "our DFT code"}, "notes": ["A learned potential took the relaxation's first steps, and DFT finished it. No distortion of lower symmetry was looked for, except any that an order of spins or orbitals brings, so the crystal may be unstable against one.", "The values with spin–orbit coupling rest on a further run, with no atom moved. All the others leave it out. In our tests on ThN and ThTe, the coupling raised the formation energy by 0.01 eV per atom in our DFT code, but by 0.06 and 0.03 in VASP.", "The hull is built from a list of measured and predicted phases of these elements, in the same method. Most of those were relaxed by a learned potential and then loosely by DFT, which in a few left the potential's cell as it was.", "In our tests the cohesive energies of Th to Cm missed by up to 1 eV per atom.", "The formation energy is relative to bcc Li, fcc In, fcc Th and Cl₂ molecules.", "Our list of phases has no other structure of this formula, so none was compared.", "Thorium has no stable isotope, so this crystal is radioactive.", "The gap of a halide in r²SCAN+rVV10 is typically 25 to 35% too narrow, by our tests."], "structure": {"cell": {"a": 6.823, "c": 13.397}, "sites": [["Li", "2c", "1/3", "2/3", 0.25], ["In", "2b", 0, 0, 0], ["Th", "2d", "2/3", "1/3", 0.25], ["Cl", "12i", 0.0123, 0.3767, 0.1369]], "relaxed_in": "r²SCAN+rVV10", "before_relaxation": {"source": "a calculated one from the Alexandria database", "space_group": "P-31c", "cell": {"a": 6.918, "c": 14.094}, "sites": [["Li", "2c", "1/3", "2/3", 0.25], ["In", "2b", 0, 0, 0], ["Th", "2d", "2/3", "1/3", 0.25], ["Cl", "12i", 0.0069, 0.3709, 0.1426]]}}, "values": {"formation_energy_eV_per_atom": -2.08, "energy_above_hull_meV_per_atom": 63, "cohesive_energy_eV_per_atom": 4.13, "band_gap_eV": 3.42, "gap_is_direct": true, "least_direct_gap_eV": 3.42, "density_g_per_cm3": 3.48, "volume_Å3_per_atom": 30.0, "magnetic_order": "none", "formation_energy_with_spin_orbit_eV_per_atom": -2.078, "band_gap_with_spin_orbit_eV": 3.32, "least_direct_gap_with_spin_orbit_eV": 3.32, "dimensions_of_bonding": 3, "is_polar": false, "nearest_neighbours_Å": {"Li–Cl": 2.58, "Th–Cl": 2.69, "In–Cl": 3.12}, "neighbours": {"Li": "6 Cl at 2.58 Å [LiCl₆ octahedron, angles 85 to 97°]", "In": "6 Cl at 3.12 Å [InCl₆ octahedron]", "Th": "6 Cl at 2.69 Å [ThCl₆ octahedron, angles 81 to 97°]", "Cl": "1 Li at 2.58 Å, 1 Th at 2.69 Å and 1 In at 3.12 Å"}, "shortest_distances_of_other_pairs_Å": {"Li–Th": 3.94}, "lowest_mixture_of_other_formulas": [{"formula": "In2ThCl6", "space_group": "C2/c", "share_of_atoms": 0.5, "formation_energy_eV_per_atom": -1.902, "structure_is_by_analogy": true}, {"formula": "ThCl4", "space_group": "I4_1/a", "share_of_atoms": 0.278, "formation_energy_eV_per_atom": -2.589, "structure_is_from": "the Materials Project"}, {"formula": "LiCl", "space_group": "Fm-3m", "share_of_atoms": 0.222, "formation_energy_eV_per_atom": -2.126, "structure_is_from": "the Materials Project"}], "energy_above_that_mixture_meV_per_atom": 63}, "notes_on_the_results": {"notes": ["Through its 6 Cl, Li shares edges with 3 Th, and corners with 6 In. Through its 6 Cl, In shares corners with 6 Li and 6 Th. Through its 6 Cl, Th shares edges with 3 Li, and corners with 6 In.", "No moments survive from a start with parallel spins.", "The band gap is direct, at Γ."], "on_the_method": {"known_error": "On compounds with a large volume per atom in our tests, it missed measured formation enthalpies by 0.06 eV per atom and volumes by 1.7% on average. Its competing phases and elements may have used any of our builds. Put on one zero, their energies agreed within 0.13 meV per atom in nine of ten, but about one magnetic run in fifty ended in another state."}}, "run_times": {"relaxation_and_ground_state": ["The learned potential PET-MAD, first guess at the structure, which DFT may not use (18 atoms): 13 s on 4 vCPUs (AMD EPYC).", "Our DFT code, r²SCAN+rVV10 single point, 2 runs (18 atoms): 14 s (12 k-points) and 35 s (32 k-points, spin-polarised) on 4 vCPUs (Intel Xeon).", "Our DFT code, r²SCAN+rVV10 relaxation, 2 runs (18 atoms): 9 s (75 k-points, 2 steps) and 14 s (32 k-points, 7 steps) on 16 vCPUs (AMD EPYC).", "Our DFT code, r²SCAN+rVV10 single point with band energies (18 atoms, 32 k-points, bands at 28 k-points): 10 s on 16 vCPUs (AMD EPYC).", "Our DFT code, r²SCAN+rVV10 single point with band energies (18 atoms, 32 k-points, bands at 3 k-points): 24 s on 4 vCPUs (Intel Xeon).", "Our DFT code, r²SCAN+rVV10+SOC single point with band energies (18 atoms, 12 k-points, bands at 7 k-points): 10 s on 16 vCPUs (AMD EPYC).", "Together these used 17 vCPU-minutes."]}}